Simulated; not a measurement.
{"formula": "SiC", "space_group": "R3m", "property": "point defect", "of": {"defect": "interstitial Li"}, "method": {"name": "r²SCAN supercell at one k-point, searched from several starting structures in PBEsol, corrected for its size, and set against HSE06's band edges", "program": "VASP 6.6.1, with our DFT code for the band edges and the permittivity, and pydefect 0.10.1 for the correction", "known_error": "This sort of defect wasn't checked systematically, but donors' levels deeper than 0.1 eV were 0.4 eV from measured ones on average, and anion vacancies' 0.6 eV; formation energies were 0.5 eV off for Schottky and Frenkel pairs, nearly all in halides, and a like calculation of neutral oxygen vacancies was 0.8 eV off."}, "notes": ["Charges from +1 to −1 were calculated, in a supercell of 162 atoms whose images lie 9.2 Å apart. There, at one mean-value k-point, away from Γ, VASP relaxed nine defect structures with PBEsol, and then, with r²SCAN, the best at each charge that the defect held. A relaxation stops, often at its first step in the second functional, once it is predicted to gain under 4 meV more in the first or 8 meV in the second, and that gain is counted. One that runs out of steps may have up to 50 meV left. The size correction (after Kumagai and Oba) uses a static permittivity of 9.8 to 10.3 by axis.", "Only its likeliest places were calculated, so a lower one may have been missed. Only the nearest neighbours are listed, so longer bonds may be left out. HSE06 often makes so wide a gap too narrow, by a few tenths of an eV or, in the widest, by over 2 eV, so levels may lie further from one edge or both than is given, and one just inside the true gap may be missed. The edges' error also passes into the formation energies of charged states, and of those with a shallow or localised carrier.", "The remaining notes are on the crystal's structure and ground state.", "The gap in r²SCAN is typically 20 to 30% too narrow, by our tests."], "caution": "Some of these results are doubtful; see the notes after them.", "values": {"host_band_gap_eV": 2.92, "stable_charges": [1, 0], "transition_levels": [{"charges": "+1/0", "above_valence_band_eV": 2.86, "below_conduction_band_eV": 0.06, "kind": "shallow donor"}], "formation_energy_with_fermi_level_at_valence_band_top_eV": {"+1": -0.12, "0": 2.74}, "formation_energy_with_fermi_level_in_mid_gap_eV": 1.34, "growth_for_these_energies": {"favours_the_defect": "most", "chemical_potentials_from_elements_at_0_K_eV": {"Li": -0.17}, "in_equilibrium_with": ["solid Li₄C₃ from OQMD", "solid Li₁₃Si₄ from the Materials Project"]}}, "structure": {"cell": {"a": 3.078, "c": 68.004}, "sites": [["Si", "3a", 0, 0, 0], ["Si", "3a", 0, 0, 0.0741], ["Si", "3a", 0, 0, 0.1482], ["Si", "3a", 0, 0, 0.2223], ["Si", "3a", 0, 0, 0.2963], ["Si", "3a", 0, 0, 0.4445], ["Si", "3a", 0, 0, 0.5926], ["Si", "3a", 0, 0, 0.7037], ["Si", "3a", 0, 0, 0.8519], ["C", "3a", 0, 0, 0.0278], ["C", "3a", 0, 0, 0.1019], ["C", "3a", 0, 0, 0.1759], ["C", "3a", 0, 0, 0.25], ["C", "3a", 0, 0, 0.3241], ["C", "3a", 0, 0, 0.4723], ["C", "3a", 0, 0, 0.6205], ["C", "3a", 0, 0, 0.7316], ["C", "3a", 0, 0, 0.8797]], "relaxed_in": "r²SCAN", "starting_structure": "a measured one from the Crystallography Open Database"}, "ground_state": {"method": "r²SCAN", "program": "our DFT code", "energy_above_hull_meV_per_atom": 0, "magnetic_order": "none"}, "notes_on_the_results": {"notes": ["Aligned by the mean electrostatic potential, HSE06's valence-band top lies 0.49 eV below r²SCAN's, and its conduction-band bottom 0.03 eV above r²SCAN's, whose gap is 2.40 eV with the supercell's settings. Unless it is said below, a deep level stays put while those edges move, so its depth changes by that edge's shift.", "The level (+1/0) is shallow: no deeper state of its electron was found by a search that began in PBEsol, and a hydrogen-like model with a calculated band mass of 0.4 free-electron masses binds it by roughly 0.055 eV.", "At a charge of +1, it has 4 C at 1.89 Å and 6 Si at 2.26 Å.", "From its element at 0 K, whatever else that would form, it costs 0.17 eV less.", "With the Fermi level at the valence-band top, the formation energy is 6.59 eV at a charge of −1. By these runs that charge is never stable, and in a larger cell the defect may not keep it.", "With the Fermi level less than 0.12 eV above the valence-band top its energy is below zero, so it would form until it had pushed the Fermi level back."]}, "run_times": {"this_property": ["Our DFT code, r²SCAN single point (18 atoms, 64 k-points): 4 s on 4 vCPUs (Intel Xeon 6975P-C).", "Our DFT code, HSE06 single point with band energies (18 atoms, 64 k-points, bands at 2 k-points): 58 s on 16 vCPUs (Intel Xeon).", "Our DFT code, r²SCAN single point with band energies (18 atoms, 100 k-points, bands at 4 k-points): 8 s on 4 vCPUs (AMD EPYC).", "Our DFT code, r²SCAN DFPT Γ-point phonons, permittivity and Born charges with their ground state (18 atoms, 64 k-points, further k-points of its own for the field's response): 91 s on 4 vCPUs (Intel Xeon 6975P-C).", "pydefect, finite-size charge corrections, 9 runs: 2 to 4 s each on 4 vCPUs (AMD EPYC), summing to 32 s.", "Its runs, timed or not, include those on the perfect crystal, and any on an element, but not those behind its hull of competing phases."]}}